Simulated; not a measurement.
{"formula": "YTa(PO4)2(SO4)", "space_group": "Cc", "property": "electronic permittivity and Born charges", "method": {"name": "HSE06 perturbation theory, with the ions held, on the structure from r²SCAN", "program": "dft", "known_error": "In our tests of HSE06 on 19 crystals without moments, the electronic permittivity was typically 2% from the measured one, and at worst 35% too low."}, "notes": ["The indices and the reflectance, at normal incidence, hold well below the gap and above the vibrations, and the polarisability is by Clausius and Mossotti's relation. A single permittivity is a mean over directions, and the single index and the reflectance follow from the mean electronic permittivity. The principal indices are listed lowest first, and the birefringence is their spread.", "Tensors have x along a and y in the plane of a and b, and a Born tensor is that of the atom at its site's listed position, with a row for each direction of the field. An element's sites are numbered in the structure's order.", "The structure's stability wasn't tested in HSE06.", "The values leave out spin–orbit coupling.", "The remaining notes are on the crystal's structure and ground state.", "In a wide-gap oxide of Ti, V, Nb, Ta, Mo or W, the gap in r²SCAN is typically 0 to 15% below the measured edge of absorption, by our tests."], "values": {"electronic_permittivity": 2.64, "refractive_index": 1.62, "principal_refractive_indices": [1.614, 1.624, 1.636], "birefringence": 0.022, "reflectance_below_the_gap": 0.057, "electronic_polarisability_Å3_per_formula_unit": 22.1, "electronic_permittivity_tensor": [[2.68, 0, 0.01], [0, 2.64, 0], [0.01, 0, 2.61]], "born_charges_e": [{"site": "Y", "mean": 4.13, "tensor": [[4.23, 0.08, -0.13], [0.06, 4.38, 0.1], [-0.21, 0.07, 3.78]]}, {"site": "Ta", "mean": 6.6, "tensor": [[6.7, -0.47, 0.18], [0.7, 6.31, -0.04], [0.04, 0.01, 6.77]]}, {"site": "P1", "mean": 4.26, "tensor": [[3.96, -0.45, -0.75], [-0.56, 4.64, 0.67], [-1.08, 0.78, 4.18]]}, {"site": "P2", "mean": 4.33, "tensor": [[5.08, 0.05, 0.91], [-0.35, 3.74, 0.08], [1.24, 0.58, 4.18]]}, {"site": "S", "mean": 4.31, "tensor": [[4.15, -0.61, -0.3], [-0.35, 4.67, 0.82], [0.05, 1.1, 4.11]]}, {"site": "O1", "mean": -1.75, "tensor": [[-1.14, -0.25, -0.11], [-0.18, -2.03, -0.83], [0.05, -0.7, -2.07]]}, {"site": "O2", "mean": -1.85, "tensor": [[-2.31, -0.87, 0.6], [-0.89, -1.89, 0.31], [0.84, 0.38, -1.35]]}, {"site": "O3", "mean": -2.24, "tensor": [[-2.65, -0.77, -1.73], [-0.81, -1.38, -0.77], [-1.62, -0.73, -2.7]]}, {"site": "O4", "mean": -1.56, "tensor": [[-1.36, 0.48, -0.65], [0.47, -1.4, 0.57], [-0.6, 0.42, -1.92]]}, {"site": "O5", "mean": -2.17, "tensor": [[-1.08, -0.4, 0.43], [-0.29, -2.74, 1.74], [0.29, 1.71, -2.69]]}, {"site": "O6", "mean": -2.3, "tensor": [[-2.75, 1.54, 1.23], [1.51, -2.27, -1.01], [1.44, -1.18, -1.89]]}, {"site": "O7", "mean": -2.11, "tensor": [[-1.01, -0.55, 0.27], [-0.58, -3.76, 1.36], [0.27, 1.53, -1.58]]}, {"site": "O8", "mean": -1.92, "tensor": [[-1.92, 0.74, 1.23], [0.84, -1.54, -1.0], [1.16, -0.83, -2.3]]}, {"site": "O9", "mean": -1.67, "tensor": [[-2.62, -0.62, -0.45], [-0.66, -1.27, -0.31], [-0.74, -0.48, -1.12]]}, {"site": "O10", "mean": -2.34, "tensor": [[-3.93, -0.79, -1.52], [-0.7, -1.22, -0.31], [-1.68, -0.46, -1.88]]}, {"site": "O11", "mean": -1.9, "tensor": [[-1.27, -0.28, -0.03], [-0.31, -3.06, 0.68], [-0.08, 0.97, -1.38]]}, {"site": "O12", "mean": -1.81, "tensor": [[-2.1, 0.32, 0.82], [0.29, -1.18, -0.31], [0.63, -0.41, -2.15]]}]}, "structure": {"cell": {"a": 15.49, "b": 8.919, "c": 9.241, "beta": 124.73}, "sites": [["Y", "4a", -0.0028, 0.2492, -0.008], ["Ta", "4a", 0.2169, 0.2606, 0.6487], ["P", "4a", 0.127, 0.4715, 0.8352], ["P", "4a", 0.4659, 0.3663, 0.8308], ["S", "4a", 0.2442, 0.0811, 0.3408], ["O", "4a", 0.0519, 0.4377, 0.1772], ["O", "4a", 0.0778, 0.3578, 0.8857], ["O", "4a", 0.0671, 0.2121, 0.491], ["O", "4a", 0.1606, 0.1615, 0.1894], ["O", "4a", 0.2019, 0.4212, 0.4962], ["O", "4a", 0.2028, 0.3874, 0.7992], ["O", "4a", 0.2306, 0.084, 0.8046], ["O", "4a", 0.2407, 0.105, 0.4973], ["O", "4a", 0.345, 0.1248, 0.377], ["O", "4a", 0.3688, 0.2773, 0.7996], ["O", "4a", 0.4601, 0.4744, 0.3763], ["O", "4a", 0.4646, 0.3523, 0.6689]], "relaxed_in": "r²SCAN", "starting_structure": "a calculated one from the Materials Project"}, "ground_state": {"method": "r²SCAN", "program": "dft", "energy_above_hull_meV_per_atom": 36, "magnetic_order": "none"}, "run_times": {"this_property": ["HSE06 single point (34 atoms, 9 k-points): 45 s on 16 vCPUs (Intel Xeon).", "HSE06 DFPT permittivity and Born charges with their ground state (34 atoms, 9 k-points, further k-points of its own for the field's response): 1.9 min on 32 vCPUs (Intel Xeon).", "Together these used 73 vCPU-minutes."]}}